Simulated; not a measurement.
{"formula": "CaPt3B", "space_group": "P4mm", "property": "relaxed structure and formation energy", "method": {"name": "r²SCAN", "program": "our DFT code", "known_error": "On alloys and other crystals with few anions or none in our tests, it missed measured formation enthalpies by 0.05 eV per atom and volumes by 1.5% on average. Its competing phases and elements may have used any of our builds. Put on one zero, their energies agreed within 0.13 meV per atom in nine of ten, but about one magnetic run in fifty ended in another state."}, "notes": ["A learned potential took the relaxation's first steps, and DFT finished it. No distortion of lower symmetry was looked for, except any that an order of spins or orbitals brings, so the crystal may be unstable against one.", "The values with spin–orbit coupling rest on a further run, with no atom moved. All the others leave it out. In our tests on six compounds, our DFT code and VASP differed by 0.01 eV per atom on average in the coupling's effect on the formation energy.", "The hull is built from a list of measured and predicted phases of these elements, in the same method. Most of those were relaxed by a learned potential and then loosely by DFT, which in a few left the potential's cell as it was.", "In our tests the cohesive energies of 22 transition metals missed by 0.4 eV per atom on average, and a compound carries its elements' errors in proportion.", "The states at the Fermi level are averaged over about 0.1 eV.", "A label such as Pt1 counts that element's sites, in the structure's order.", "The formation energy is relative to fcc Ca, fcc Pt and α-rhombohedral B."], "values": {"formation_energy_eV_per_atom": -0.778, "energy_above_hull_meV_per_atom": 36, "cohesive_energy_eV_per_atom": 5.84, "band_gap_eV": 0.0, "states_at_fermi_level_per_eV_per_atom": 0.31, "unenhanced_sommerfeld_coefficient_mJ_per_K2_per_mol_of_atoms": 0.74, "density_g_per_cm3": 13.45, "volume_Å3_per_atom": 15.71, "magnetic_order": "none", "formation_energy_with_spin_orbit_eV_per_atom": -0.734, "band_gap_with_spin_orbit_eV": 0.0, "states_at_fermi_level_with_spin_orbit_per_eV_per_atom": 0.34, "dimensions_of_bonding": 3, "is_polar": true, "nearest_neighbours_Å": {"Pt–B": 2.03, "Ca–Pt": 2.87}, "neighbours": {"Ca": "12 Pt (4 at 2.87, 4 at 3.12 and 4 at 3.23 Å) and 4 B at 3.19 Å", "Pt1": "1 B at 2.03 Å, 4 Pt at 2.82 Å and 4 Ca at 2.87 Å", "Pt2": "2 B at 2.19 Å (131° apart), 6 Pt at 2.82 Å and 4 Ca (2 at 3.12 and 2 at 3.23 Å)", "B": "5 Pt (1 at 2.03 and 4 at 2.19 Å) and 4 Ca at 3.19 Å"}, "shortest_distances_of_other_pairs_Å": {"Ca–Ca": 3.98}, "lowest_mixture_of_other_formulas": [{"formula": "Ca3Pt7B2", "space_group": "R-3m", "share_of_atoms": 0.6, "formation_energy_eV_per_atom": -0.917, "structure_is_by_analogy": true}, {"formula": "Ca2Pt9B4", "space_group": "P-6m2", "share_of_atoms": 0.25, "formation_energy_eV_per_atom": -0.67, "structure_is_from": "our own calculations"}, {"formula": "CaPt6B2", "space_group": "P6/mmm", "share_of_atoms": 0.15, "formation_energy_eV_per_atom": -0.641, "structure_is_by_analogy": true}], "energy_above_that_mixture_meV_per_atom": 36}, "structure": {"cell": {"a": 3.985, "c": 4.947}, "sites": [["Ca", "1a", 0, 0, 0], ["Pt", "1b", 0.5, 0.5, 0.1101], ["Pt", "2c", 0.5, 0, 0.5139], ["B", "1b", 0.5, 0.5, 0.699]], "relaxed_in": "r²SCAN", "before_relaxation": {"source": "a calculated one, made by putting other elements into a structure from the Materials Project or the Crystallography Open Database and relaxing it with the learned potential PET-OMat", "space_group": "P4mm", "cell": {"a": 4.015, "c": 4.986}, "sites": [["Ca", "1a", 0, 0, 0], ["Pt", "1b", 0.5, 0.5, 0.1085], ["Pt", "2c", 0.5, 0, 0.5148], ["B", "1b", 0.5, 0.5, 0.6978]]}}, "notes_on_the_results": {"notes": ["Another structure of this formula, one from OQMD in space group P-6m2, lies 16 meV per atom below the crystal. That structure has a formation energy of −0.795 eV per atom and 15.5 Å³ per atom, and is listed with 5 atoms in its primitive cell. On its own mesh of k-points, that structure's gap is zero in r²SCAN.", "No lower state came from starting with parallel spins."]}, "run_times": {"relaxation_and_ground_state": ["Our DFT code, r²SCAN single point, 5 runs (5 atoms): from 5 s (392 k-points, light settings) to 12 s (392 k-points, spin-polarised, light settings) on 4 vCPUs, summing to 39 s.", "Our DFT code, r²SCAN relaxation (5 atoms, 490 k-points, 5 steps): 10 s on 4 vCPUs (Intel Xeon 6975P-C).", "Our DFT code, r²SCAN single point with band energies (5 atoms, 588 k-points, bands at 258 k-points): 21 s on 4 vCPUs (Intel Xeon Platinum 8488C).", "Our DFT code, r²SCAN single point with density of states (5 atoms, 216 k-points, 1,728-point k-mesh for the density of states): 13 s on 4 vCPUs (AMD EPYC).", "Our DFT code, r²SCAN+SOC single point with density of states (5 atoms, 216 k-points, 1,728-point k-mesh for the density of states): 20 s on 4 vCPUs (AMD EPYC 9R45).", "Together these used 6.9 vCPU-minutes."]}}